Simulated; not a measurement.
{"film": "amorphous InGaZnO₄ of low density (5.24 g/cm³)", "defect": "an oxygen vacancy", "method": "Plane-wave PAW DFT in VASP 6.6.1, with the potentials In_d, Ga_d_GW, Zn, O and H, at 450 eV, in a periodic amorphous cell of about 72 metal atoms, made self-consistent at the one k-point (¼, ¼, ¼). Each run begins with a rough one in PBEsol, which in a charged cell gives a BRMIX warning, as it starts from neutral atoms. Every run is a single point at a structure that r²SCAN relaxed in our DFT code, in a cell that a learned potential had quenched. A defect's structure is a minimum from a search about one site. It needn't be the lowest there, nor its charge the stable one. The cell has one defect for about 100 O, and a uniform background cancels any charge. Its O are matched to the perfect film's by the least movement, which also names any vacant site, and a distance from the defect is from the nearest of that site and its H. r²SCAN and LAK are meta-GGAs, and HSE06 is a screened hybrid. A quadrupole coupling, as NMR sees it, is C_Q = eQV_zz/h, where V_zz is the largest principal value in size of the electric field gradient at the nucleus, with the atoms at rest and no spin. η is that tensor's asymmetry, from 0 to 1, and near 1 the sign of C_Q means little. Q is 2.85783 for ²H, −25.58 for ¹⁷O, 772 for ¹¹⁵In, 107 for ⁷¹Ga and 122 for ⁶⁷Zn, in mb (Pyykkö, Mol. Phys. 116, 1328, 2018), the last good to 8%. The cores are frozen, so their polarisation is left out. The atoms described are any H, any hydroxyl's O, the nearest metal to any H on metal and, where electrons are trapped, the nearby metal or pair of metals whose spheres gain most s electrons in r²SCAN. Beside an H, those must also match the metals that hold the electrons in our DFT code. If that leaves no O or no metal, the most changed one is added, which is that within 4 Å whose 1s level the defect moves most, up or down. In, Ga and Zn count as bonded to O within 2.65, 2.35 and 2.5 Å, and to H within 2.45, 2.2 and 2.25, and H to O within 1.3.", "film's_making": "The film is modelled by 8 cubic, periodic and stoichiometric cells of 168 atoms, with no surface and no hydrogen of their own. A learned potential cooled each from a melt, at 10 K/ps from 1,900 to 700 K, in a swollen box that it then released, which left it less dense, with wider voids. r²SCAN relaxed the cells to zero pressure, though a cube keeps a shear stress of about 1 GPa, and aged them: it put a vacancy (neutral, and +2) or a proton at each O, or a hydride beside each metal atom, relaxed, undid that and relaxed again, and kept any form that was over 0.04 eV lower with no O–O or metal–metal bond. A wider search can still find lower ones. A sputtered or ALD film isn't made so, and its structure may differ.", "known_errors": "Against PySCF's r²SCAN with all electrons in 11 small molecules, the gradients at In, Ga and Zn were on average 10 to 12% too small with the usual potentials, and 2 to 4% with semicore ones, which free the next s and p shells. With either they were about 4% too small at O, and 3% too large at H. In four cells of amorphous InGaZnO₄, semicore potentials raised In's by 10%, Ga's by 9% and Zn's by 4%. No value here is corrected for that. In five defects' cells with the usual potentials, a cutoff of 600 eV or four k-points moved an element's in r²SCAN by under 1% on average. No larger cell was tried, and no second code has repeated a film.", "lab_check": "Against seven measured couplings of Zn, Ga and O in crystalline oxides and hydroxides, r²SCAN's median miss was 20%, which misses our bar of 15%, LAK's 20% and HSE06's 18%. r²SCAN's were 20 to 26% too small at three Ga, 43% at the one Zn, and up to 17% too large at three O. With semicore potentials, which we tried afterwards, its median miss was 18%. We found none at In or H, or in a film.", "series": "Quadrupole couplings: oxygen vacancies in amorphous InGaZnO₄ of low density (5.24 g/cm³)", "cell": {"name": "cell 8, site 75", "atoms_with_no_defect": "In24 Ga24 Zn24 O96", "side_Å": 13.34, "film's_density_g/cm³": 5.24}, "charge": "0", "metals_about_the_vacant_site_in_the_perfect_film": "Ga2Zn", "atoms_within_4_Å_of_the_defect_or_described_below,_by_their_numbers_in_this_cell,_xyz_in_Å": "the vacant site: 0.00 0.00 0.00; Ga 28: -0.45 -0.49 -1.14; Ga 25: 1.25 -0.18 0.73; O 162: -2.34 -0.33 -0.79; O 138: -0.04 0.32 -2.76; O 108: 1.05 -0.64 2.51; O 150: -0.21 -2.34 -1.64; O 75: 2.48 -1.51 -0.07; O 137: -1.76 2.41 0.15; O 157: 2.62 1.15 1.06; Zn 71: -2.81 0.98 0.98; O 145: -2.92 -0.15 2.52; Ga 30: 1.54 -2.96 -1.95; In 2: 1.97 0.32 -3.34", "nuclei": [{"nucleus": "¹⁷O of atom 138", "is": "the most changed O within 4 Å", "neighbours_(and_how_many_O_each_metal_has)": "Ga at 1.86 Å (3 O), Zn at 1.99 Å (4 O), In at 2.09 Å (5 O)", "from_the_defect_Å": 2.78, "in_the_perfect_film": "Ga at 1.81 Å (4 O), Zn at 2.01 Å (4 O), In at 2.08 Å (5 O)", "moved_from_there_Å": 0.32, "in_the_perfect_film_in_r²SCAN": {"C_Q_MHz": 5.2, "η": 0.23}, "C_Q_MHz": {"r²SCAN": 5.61, "LAK": 5.12, "HSE06": 5.87}, "η": {"r²SCAN": 0.28, "LAK": 0.27, "HSE06": 0.29}}, {"nucleus": "⁷¹Ga of atom 25", "is": "a metal with a share of the trapped electrons", "neighbours": "O at 1.85, 1.93 and 1.98 Å; nearest metal Ga at 2.55 Å", "from_the_defect_Å": 1.46, "in_the_perfect_film": "O at 1.80, 1.81, 1.88 and 1.88 Å; nearest metal Zn at 3.06 Å", "moved_from_there_Å": 0.35, "s_electrons_gained_in_r²SCAN": 0.1, "in_the_perfect_film_in_r²SCAN": {"C_Q_MHz": 16.7, "η": 0.95}, "C_Q_MHz": {"r²SCAN": -26.6, "LAK": -27.5, "HSE06": -27.9}, "η": {"r²SCAN": 0.65, "LAK": 0.63, "HSE06": 0.65}}, {"nucleus": "⁷¹Ga of atom 28", "is": "a metal with a share of the trapped electrons", "neighbours": "O at 1.86, 1.93 and 1.93 Å; nearest metal Ga at 2.55 Å", "from_the_defect_Å": 1.32, "in_the_perfect_film": "O at 1.81, 1.84, 1.86 and 1.88 Å; nearest metal Zn at 2.86 Å", "moved_from_there_Å": 0.53, "s_electrons_gained_in_r²SCAN": 0.07, "in_the_perfect_film_in_r²SCAN": {"C_Q_MHz": 16.1, "η": 0.4}, "C_Q_MHz": {"r²SCAN": -14.1, "LAK": -15.1, "HSE06": -15.1}, "η": {"r²SCAN": 0.59, "LAK": 0.58, "HSE06": 0.57}}], "other_atoms_within_4_Å": {"columns": "the atom (and its neighbours), its distance from the defect in Å, C_Q in MHz in the perfect film in r²SCAN, the same here in r²SCAN, LAK and HSE06, and η here in r²SCAN", "rows": ["O 162 (Ga2Zn2) 2.49 -2.88 -2.93 -2.72 -3.10 0.70", "O 108 (GaZn2) 2.79 -4.33 -4.60 -4.27 -4.76 0.94", "O 150 (InGa2) 2.87 5.10 5.08 4.57 5.34 0.25", "O 75 (Ga2Zn) 2.90 4.67 4.07 3.89 4.15 0.80", "O 137 (GaZn2) 2.98 5.72 4.67 4.33 4.78 0.58", "O 157 (Ga2Zn) 3.05 4.52 5.25 4.95 5.34 0.49", "Zn 71 (5 O, was 4 O) 3.13 20.9 -25.1 -25.3 -26.1 0.67", "O 145 (Ga2Zn) 3.86 6.11 5.38 4.95 5.57 0.38", "Ga 30 (4 O) 3.86 -6.8 -7.7 -8.0 -8.1 0.66", "In 2 (5 O) 3.89 142 129 128 136 0.33"]}, "run_times": ["r²SCAN ground state, with core levels and field gradients, in VASP, 2 runs (167 to 168 atoms): 573 to 1,527 s each on 16 vCPUs (AMD EPYC).", "LAK ground state, with core levels and field gradients, in VASP (167 atoms): 678 s on 16 vCPUs (AMD EPYC).", "HSE06 ground state, with core levels and field gradients, in VASP (167 atoms): 2,646 s on 16 vCPUs (AMD EPYC)."]}